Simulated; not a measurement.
{"formula": "La2Pt4Sn3Sb", "space_group": "P-4m2", "property": "relaxed structure and formation energy", "method": {"name": "r²SCAN", "program": "our DFT code", "known_error": "On alloys and other crystals with few anions or none in our tests, it missed measured formation enthalpies by 0.05 eV per atom and volumes by 1.5% on average. Its competing phases and elements may have used any of our builds. Put on one zero, their energies agreed within 0.13 meV per atom in nine of ten, but about one magnetic run in fifty ended in another state."}, "notes": ["A learned potential took the relaxation's first steps, and DFT finished it. No distortion of lower symmetry was looked for, except any that an order of spins or orbitals brings, so the crystal may be unstable against one.", "The values with spin–orbit coupling rest on a further run, with no atom moved. All the others leave it out. In our tests on six compounds, our DFT code and VASP differed by 0.01 eV per atom on average in the coupling's effect on the formation energy.", "The hull is built from a list of measured and predicted phases of these elements, in the same method. Most of those were relaxed by a learned potential and then loosely by DFT, which in a few left the potential's cell as it was.", "In our tests the cohesive energies of 22 transition metals missed by 0.4 eV per atom on average, and a compound carries its elements' errors in proportion.", "The states at the Fermi level are averaged over about 0.1 eV.", "A label such as Pt1 counts that element's sites, in the structure's order.", "Our list of phases has no other structure of this formula, so none was compared.", "r²SCAN puts grey tin, the reference for Sn, about 0.1 eV per atom too far below white tin, the metal (against the real difference in Mehl et al., arXiv:2010.07168). So a metal's formation energy can be about 0.1 eV too high for each Sn atom, as our fit to measured intermetallics also finds, with a wide scatter. That changes its energy above the hull only where elemental Sn is a competing phase."], "values": {"formation_energy_eV_per_atom": -0.961, "energy_above_hull_meV_per_atom": 57, "cohesive_energy_eV_per_atom": 5.25, "band_gap_eV": 0.0, "states_at_fermi_level_per_eV_per_atom": 0.52, "unenhanced_sommerfeld_coefficient_mJ_per_K2_per_mol_of_atoms": 1.22, "density_g_per_cm3": 11.14, "volume_Å3_per_atom": 22.89, "magnetic_order": "none", "formation_energy_with_spin_orbit_eV_per_atom": -0.935, "band_gap_with_spin_orbit_eV": 0.0, "states_at_fermi_level_with_spin_orbit_per_eV_per_atom": 0.52, "dimensions_of_bonding": 3, "is_polar": false, "nearest_neighbours_Å": {"Pt–Sn": 2.62, "Pt–Sb": 2.67, "La–Pt": 3.43}, "neighbours": {"La": "8 Pt (4 at 3.43 and 4 at 3.60 Å), 6 Sn (4 at 3.53 and 2 at 3.58 Å) and 2 Sb at 3.58 Å [1 more Sn at 3.81 Å]", "Pt1 and Pt2": "4 Sn at 2.68 Å, 4 Pt at 3.31 Å and 4 La at 3.43 Å", "Pt3": "3 Sn (1 at 2.62 and 2 at 2.67 Å), 2 Sb at 2.67 Å and 4 La at 3.60 Å", "Sn1": "4 Pt at 2.67 Å, 4 Sb at 3.31 Å and 4 La at 3.58 Å", "Sn2": "5 Pt (1 at 2.62 and 4 at 2.68 Å) and 4 La at 3.53 Å [1 more La at 3.81 Å]", "Sb": "4 Pt at 2.67 Å, 4 Sn at 3.31 Å and 4 La at 3.58 Å"}, "lowest_mixture_of_other_formulas": [{"formula": "LaPt2Sn2", "space_group": "P2_1/c", "share_of_atoms": 0.5, "formation_energy_eV_per_atom": -0.991, "structure_is_by_analogy": true}, {"formula": "LaPtSb", "space_group": "P6_3mc", "share_of_atoms": 0.3, "formation_energy_eV_per_atom": -1.339, "structure_is_by_analogy": true}, {"formula": "PtSn", "space_group": "P6_3/mmc", "share_of_atoms": 0.2, "formation_energy_eV_per_atom": -0.607, "structure_is_from": "the Materials Project"}], "energy_above_that_mixture_meV_per_atom": 57}, "structure": {"cell": {"a": 4.686, "c": 10.424}, "sites": [["La", "2g", 0, 0.5, 0.2405], ["Pt", "1a", 0, 0, 0], ["Pt", "1b", 0.5, 0.5, 0], ["Pt", "2g", 0, 0.5, 0.6236], ["Sn", "1c", 0.5, 0.5, 0.5], ["Sn", "2g", 0, 0.5, 0.8749], ["Sb", "1d", 0, 0, 0.5]], "relaxed_in": "r²SCAN", "before_relaxation": {"source": "a calculated one from the Alexandria database", "space_group": "P-4m2", "cell": {"a": 4.716, "c": 10.466}, "sites": [["La", "2g", 0, 0.5, 0.2388], ["Pt", "1a", 0, 0, 0], ["Pt", "1b", 0.5, 0.5, 0], ["Pt", "2g", 0, 0.5, 0.6238], ["Sn", "1c", 0.5, 0.5, 0.5], ["Sn", "2g", 0, 0.5, 0.8743], ["Sb", "1d", 0, 0, 0.5]]}}, "notes_on_the_results": {"notes": ["The formation energy is relative to double hcp La, fcc Pt, grey Sn and rhombohedral Sb.", "No lower state came from starting with parallel or opposed spins."]}, "run_times": {"relaxation_and_ground_state": ["The learned potential PET-MAD, first guess at the structure, which DFT may not use (10 atoms): 13 s on 4 vCPUs (AMD EPYC).", "Our DFT code, r²SCAN single point, 7 runs (10 atoms): from 9 s (144 k-points, light settings) to 30 s (144 k-points, spin-polarised, light settings) on 4 vCPUs (AMD EPYC), summing to 2.3 min.", "Our DFT code, r²SCAN single point, 4 runs (20 atoms, 72 k-points, spin-polarised, light settings): 16 to 28 s each on 16 vCPUs (AMD EPYC), summing to 89 s.", "Our DFT code, r²SCAN relaxation, 2 runs (10 atoms, 5 steps): 13 s (192 k-points) and 19 s (384 k-points) on 16 vCPUs (AMD EPYC).", "Our DFT code, r²SCAN single point with band energies (10 atoms, 196 k-points, bands at 121 k-points): 19 s on 16 vCPUs (Intel Xeon).", "Our DFT code, r²SCAN single point with density of states (10 atoms, 72 k-points, 576-point k-mesh for the density of states): 61 s on 4 vCPUs (Intel Xeon).", "Our DFT code, r²SCAN+SOC single point with density of states (10 atoms, 72 k-points, 576-point k-mesh for the density of states): 33 s on 16 vCPUs (Intel Xeon).", "Together these used 60 vCPU-minutes."]}}